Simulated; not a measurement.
{"material": "amorphous Ta₆₇Hf₂₃Nb₁₀ oxide", "family": "optical oxide films and glasses", "design": {"base": "Ta", "second": "Hf", "second_percent": 23, "third": "Nb", "third_percent": 10, "fourth": null, "fourth_percent": 0}, "nominal_atomic_percent": {"Hf": 6.79, "Nb": 2.95, "O": 70.46, "Ta": 19.79}, "method": "One cell of this glass, which learned potentials quenched from the melt and DFT then relaxed. One cell's values scatter about the glass's. Springs kept the hot anions from pairing. So fast a quench leaves more disorder than a real glass has, and the composition may really crystallise or unmix. VASP then calculated the cells in r²SCAN+rVV10 at one k-point, without spin. A cell counts as relaxed if no force is over 0.15 eV/Å. A learned potential proposes how the ions follow a strain or a field, and directions in which it slides are pinned. That can leave one cell's modulus a fifth too high. The moduli are Voigt's averages, an upper bound. Neighbours are counted within 1.32 times the cation's usual distance to its three nearest anions, and their means are over the cations. The mean bond length averages each kind of bond's median. The formation energy is from the elements' crystals and molecules, whose runs had their own cutoff and k-meshes, with no correction. The electrons' responses are plain r²SCAN's. The spectrum is of independent electrons on a finer mesh, with the empty bands raised by HSE06's shift. Tauc's line is fitted where α is 30,000 to 200,000 per cm, and no gap is given where it ends well below the cells' lowest transitions. The index is at 633 nm, from ε∞ in a finite field, with that spectrum's dispersion.", "check_against_measurements": {"summary": "Against measurements on dense films and bulk glasses of oxides and oxynitrides, this method's mean error, and its root-mean-square error in a change, were: density 1% low and 5% (45 cases); Young's modulus 18% low and 21% (29 cases); index 1% high and 3% (34 cases); dielectric constant κ 3% low and 37% (76 cases); Tauc gap 13% low and 23% (31 cases, and 1 with no value). Over amorphous materials of all sorts, they were 1% high and 2% for 50 bond lengths, and 1% high and 13% for 53 coordination numbers. No formation energy or thermal conductivity was compared.", "properties": {"density": {"bar": "met", "least_change_taken_as_resolved": "12%"}, "Young's modulus": {"bar": "missed, with an error in a change of 21% (23% among films), against a bar of 11% and 64% for predicting no change", "least_change_taken_as_resolved": "26%"}, "refractive index": {"bar": "missed, with an error in a change of 4.1% among films, against a bar of 3.5% and 19% for predicting no change", "least_change_taken_as_resolved": "7%"}, "dielectric constant κ": {"bar": "missed, with an error in a change of 37% (45% among films), against a bar of 15% and 90% for predicting no change", "least_change_taken_as_resolved": "57%"}, "Tauc gap": {"bar": "missed, with an error in a change of 23%, against a bar of 9% and 39% for predicting no change", "least_change_taken_as_resolved": "26%"}, "mean bond length": {"bar": "missed, with an error in a change of 2.7% among films, against a bar of 2% and 22% for predicting no change", "least_change_taken_as_resolved": "4%"}, "mean coordination number": {"bar": "missed, with an error in a change of 13% (15% among films), against a bar of 10% and 69% for predicting no change", "least_change_taken_as_resolved": "17%"}}}, "atoms_in_the_cell": {"Hf": 6, "Nb": 3, "O": 72, "Ta": 21}, "density_g_per_cm3": 7.385, "youngs_modulus_gpa": 84.03, "mean_coordination": 5.533, "mean_bond_length_angstrom": 1.973, "formation_energy_ev_per_atom": -3.111, "static_dielectric_constant": 18.144, "refractive_index": 2.085, "tauc_gap_ev": 4.694, "bulk_modulus_gpa": 70.752, "shear_modulus_gpa": 32.268, "electronic_dielectric_constant": 4.175, "hse06_gap_between_levels_at_gamma_ev": 4.678, "failures": [], "structure_from_the_learned_potential": {"cubic_cell_side_angstrom": 11.304, "positions_angstrom": {"Hf": [[9.929, 7.252, 4.936], [1.627, 0.521, 0.009], [5.975, 10.382, 10.684], [5.839, 6.124, 5.825], [5.046, 1.271, 8.208], [3.912, 5.279, 2.723]], "Nb": [[3.968, 10.703, 4.793], [10.831, 0.186, 2.689], [3.075, 10.043, 8.249]], "O": [[10.093, 6.047, 6.482], [2.044, 4.813, 1.878], [4.224, 10.965, 6.974], [0.034, 11.11, 0.925], [10.316, 10.833, 7.147], [4.022, 7.132, 1.708], [1.957, 10.395, 9.832], [4.808, 5.034, 0.645], [7.06, 7.056, 10.564], [0.35, 8.203, 5.562], [7.371, 9.503, 3.258], [9.898, 9.825, 2.666], [1.963, 4.947, 7.297], [0.448, 2.402, 6.921], [7.181, 2.336, 1.392], [5.193, 2.649, 9.763], [4.458, 6.612, 9.87], [2.88, 6.273, 4.161], [9.083, 4.542, 9.229], [5.716, 5.735, 3.58], [5.995, 8.175, 5.562], [1.203, 3.359, 4.373], [3.247, 2.188, 7.884], [6.382, 1.762, 6.846], [9.134, 7.173, 8.765], [6.465, 1.866, 3.915], [4.416, 10.99, 9.463], [9.164, 1.537, 7.921], [4.143, 9.546, 3.17], [1.4, 1.324, 2.385], [11.236, 0.455, 4.616], [9.757, 8.082, 0.174], [9.148, 7.152, 2.903], [4.044, 0.78, 3.232], [6.808, 0.631, 9.398], [8.007, 3.941, 3.648], [10.529, 4.031, 2.477], [3.11, 8.223, 8.24], [4.508, 2.612, 1.299], [9.383, 10.212, 9.429], [0.261, 6.4, 3.86], [5.762, 10.887, 4.901], [9.544, 1.433, 2.552], [7.911, 6.307, 4.861], [9.72, 2.859, 0.244], [0.221, 0.79, 9.731], [7.525, 10.566, 6.787], [1.474, 10.53, 7.415], [0.531, 3.533, 9.486], [1.668, 8.126, 0.536], [4.824, 8.812, 0.136], [7.681, 9.532, 0.389], [2.973, 10.664, 0.934], [0.072, 8.716, 9.418], [8.922, 8.874, 5.364], [3.024, 9.094, 5.424], [8.197, 4.944, 1.378], [8.357, 3.919, 6.606], [4.225, 6.164, 7.001], [2.67, 0.851, 5.224], [6.993, 6.17, 7.437], [10.952, 5.682, 0.029], [5.907, 4.136, 5.634], [8.939, 1.736, 5.304], [5.87, 0.009, 1.155], [1.441, 6.537, 9.511], [6.883, 7.265, 1.766], [3.123, 4.443, 9.477], [1.698, 8.79, 2.964], [7.0, 9.366, 9.224], [3.727, 3.447, 3.621], [2.546, 2.267, 10.927]], "Ta": [[3.138, 6.233, 8.525], [0.377, 7.443, 10.765], [4.018, 3.427, 10.891], [8.462, 8.744, 1.933], [8.248, 0.006, 8.322], [5.402, 6.913, 0.178], [1.747, 3.298, 8.022], [1.856, 7.877, 4.556], [0.726, 4.722, 3.175], [8.698, 5.471, 7.572], [0.088, 10.506, 8.807], [5.644, 1.481, 2.23], [3.22, 8.977, 1.646], [7.573, 5.858, 3.006], [2.518, 2.013, 3.767], [10.434, 1.188, 6.207], [8.714, 3.198, 1.967], [7.164, 9.514, 5.198], [7.173, 2.795, 5.465], [8.419, 8.312, 9.995], [10.393, 4.153, 10.453]]}}, "structure_relaxed_by_dft": {"cubic_cell_side_angstrom": 11.232, "positions_angstrom": {"Hf": [[9.897, 7.195, 4.895], [1.6, 0.504, 0.09], [5.924, 10.377, 10.639], [5.806, 6.083, 5.754], [5.017, 1.278, 8.168], [3.951, 5.011, 2.586]], "Nb": [[3.946, 10.582, 4.771], [10.77, 0.109, 2.673], [3.027, 10.014, 8.2]], "O": [[10.061, 5.988, 6.442], [2.089, 4.623, 1.728], [4.224, 10.895, 6.948], [11.198, 10.952, 0.895], [10.233, 10.755, 7.095], [4.022, 7.001, 1.679], [1.93, 10.321, 9.794], [4.886, 5.024, 0.538], [7.064, 7.041, 10.473], [0.399, 8.101, 5.544], [7.348, 9.538, 3.193], [9.889, 9.667, 2.715], [1.921, 4.973, 7.226], [0.467, 2.413, 6.879], [7.077, 2.374, 1.41], [5.166, 2.636, 9.75], [4.433, 6.63, 9.755], [2.759, 6.033, 3.972], [8.996, 4.546, 9.205], [5.682, 5.614, 3.517], [5.965, 8.125, 5.435], [1.099, 3.325, 4.33], [3.25, 2.213, 7.814], [6.425, 1.717, 6.852], [9.097, 7.183, 8.671], [6.376, 1.863, 3.916], [4.355, 10.963, 9.427], [9.153, 1.578, 7.867], [4.187, 9.434, 3.145], [1.362, 1.264, 2.318], [0.01, 0.49, 4.57], [9.667, 8.066, 0.207], [9.087, 7.088, 2.882], [3.936, 0.746, 3.195], [6.759, 0.665, 9.376], [7.999, 3.879, 3.664], [10.498, 4.013, 2.439], [2.992, 8.185, 8.144], [4.408, 2.91, 1.498], [9.305, 10.233, 9.396], [0.242, 6.391, 3.749], [5.724, 10.857, 4.865], [9.438, 1.337, 2.543], [7.872, 6.231, 4.839], [9.661, 2.773, 0.252], [0.229, 0.84, 9.719], [7.478, 10.5, 6.723], [1.46, 10.587, 7.372], [0.534, 3.541, 9.452], [1.667, 8.025, 0.567], [4.806, 8.776, 0.155], [7.615, 9.533, 0.377], [2.945, 10.546, 0.936], [0.025, 8.699, 9.394], [8.881, 8.805, 5.333], [3.065, 8.936, 5.392], [8.172, 4.879, 1.362], [8.329, 3.888, 6.587], [4.165, 6.18, 6.879], [2.63, 0.759, 5.241], [6.925, 6.137, 7.388], [10.862, 5.654, 0.08], [5.866, 4.091, 5.64], [8.897, 1.691, 5.24], [5.713, 0.152, 1.106], [1.399, 6.498, 9.438], [6.86, 7.238, 1.751], [3.1, 4.435, 9.398], [1.728, 8.726, 2.986], [6.934, 9.35, 9.134], [3.644, 3.356, 3.804], [2.582, 2.213, 10.918]], "Ta": [[3.096, 6.247, 8.428], [0.358, 7.391, 10.714], [3.969, 3.454, 10.816], [8.415, 8.672, 1.891], [8.173, 0.071, 8.243], [5.398, 6.892, 0.139], [1.745, 3.323, 7.976], [1.88, 7.71, 4.518], [0.803, 4.709, 3.096], [8.646, 5.467, 7.539], [0.072, 10.493, 8.786], [5.512, 1.576, 2.266], [3.242, 8.855, 1.644], [7.549, 5.786, 2.974], [2.409, 1.943, 3.813], [10.401, 1.184, 6.167], [8.688, 3.108, 1.976], [7.14, 9.474, 5.117], [7.168, 2.783, 5.454], [8.376, 8.338, 9.898], [10.305, 4.118, 10.422]]}}, "run_times": ["melt and quench on the learned potential PET-MAD-S 1.6 (with VASP's single points, to correct its pressure), 6 runs (98 to 102 atoms): 3,206 to 7,614 s each on 4 vCPUs (AMD EPYC, Intel Xeon).", "r²SCAN+rVV10 relaxation in VASP, 6 runs (98 to 102 atoms): 358 to 2,519 s each on 16 vCPUs (AMD EPYC, Intel Xeon).", "r²SCAN response to a field in VASP, 4 runs (98 to 102 atoms): 2,877 to 3,300 s each on 16 vCPUs (AMD EPYC).", "r²SCAN response to a field in VASP (again, by damped steps, as the Born charges had missed their sum rule) (98 atoms): 5,937 s on 16 vCPUs (AMD EPYC).", "r²SCAN+rVV10 force constants in VASP, 4 runs (98 to 102 atoms): 765 to 1,217 s each on 16 vCPUs (AMD EPYC, Intel Xeon).", "r²SCAN+rVV10 elastic constants in VASP, 6 runs (98 to 102 atoms): 1,037 to 4,255 s each on 16 vCPUs (AMD EPYC, Intel Xeon).", "HSE06 levels in VASP, 4 runs (98 to 102 atoms): 275 to 337 s each on 16 vCPUs (AMD EPYC, Intel Xeon).", "r²SCAN optical spectrum in VASP, 4 runs (98 to 102 atoms): 780 to 1,160 s each on 16 vCPUs (AMD EPYC, Intel Xeon).", "r²SCAN response to a field in VASP (again, by damped steps, as the Born charges had missed their sum rule), with no result: 6,774 s on 16 vCPUs (AMD EPYC)."]}